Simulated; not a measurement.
{"series": "Metals through monolayer 1T-ZrS₂ with one S vacancy in the upper face", "what_changes": "the metal", "about": "These values are gathered from the members' own records, and the series may have further members that aren't given here. A pair of members is compared in the methods that have both. The methods disagree on it if two put it in opposite orders, each by more than any stated margin, and it's otherwise too close to tell if one is within that margin. Signs are counted likewise. A percentage is null where the mean size is within the margin. Agreement between methods doesn't show that they're right.", "quantities": [{"quantity": "the barrier for one neutral atom to pass through, from where it lands on the upper face (0 where it falls into the opening; a low one can hide a deep trap, as it leaves out the energy to get away), in eV", "methods_and_checks": ["Plane-wave PAW DFT in our DFT code, on a neutral, free-standing sheet. r²SCAN+rVV10 (in TaS₂ and NbS₂, rev-vdW-DF2) relaxed the minima and paths, which the learned potential PET-MAD-S 1.6 proposed, and the other functionals are single points at its structures. The barriers are unchecked, as we found no measured one for a metal's passage through a known opening. Against related measurements, mostly on supported sheets or bulk crystals, r²SCAN+rVV10 missed two of our marks. Taking a top under the free atom's energy plus 0.3 eV as passable, it gave 4 of 5 reported outcomes (3 of them inferred with DFT's help), but not the only one that was blocked, Au at bilayer silica. For K on graphene it gave a binding 46% (0.46 eV) stronger, and a height just over 7% lower, than those on graphite, against marks of 25% and 7%. It met our marks on 6 bond lengths in graphene's holes (1.2% off on average; 4 are EXAFS fits of N-doped carbon powders) and on adatoms' sites and magnetism (5 of 6 right, but not Co's site). The search can miss a lower path or minimum. A second one, with other random starts and twice the effort, moved 5 of 58 random cases' barriers by over 0.1 eV: one down by 0.4 eV (53%), and four up by 8 to 14%. Another learned potential led DFT to a barrier over 0.1 eV lower in 2 of 27 (by 4 to 5%), and to such a deeper minimum in 1 of 28 (by 7% of its binding). Cells about twice as large moved 10 barriers by 0.05 eV on average (1.5% of their mean, but 45% of the smallest), and their binding energies by up to 7%, though the cases that depend most on the k-mesh weren't among them. In 4 cases VASP, on the same structures, differed by up to 0.02 eV in the barrier (at most 8%) and up to 0.13 eV in the binding energy (29% of that one)."], "members": [{"member": "Li", "r²SCAN+rVV10": 2.21, "HSE06+rVV10": 2.04, "rev-vdW-DF2": 2.02, "RPBE": 2.1}, {"member": "Na", "note": "A trap lies on the path, out of which the atom has to climb about 3.1 eV in r²SCAN+rVV10, more than the barrier from above.", "r²SCAN+rVV10": 2.88, "HSE06+rVV10": 2.73, "rev-vdW-DF2": 2.69, "RPBE": 2.62}, {"member": "Mg", "r²SCAN+rVV10": 2.26, "HSE06+rVV10": 2.2, "rev-vdW-DF2": 2.05, "RPBE": 2.1}, {"member": "Al", "r²SCAN+rVV10": 1.95, "HSE06+rVV10": 1.82, "rev-vdW-DF2": 1.71, "RPBE": 1.82}, {"member": "K", "r²SCAN+rVV10": 3.91, "HSE06+rVV10": 3.62, "rev-vdW-DF2": 3.59, "RPBE": 3.69}, {"member": "Sc", "note": "A trap lies on the path, out of which the atom has to climb about 2.0 eV in r²SCAN+rVV10, more than the barrier from above. The finer k-mesh moved r²SCAN+rVV10's barrier from 1.24 to 1.51 eV, so it probably depends on the cell's size too. On that mesh the guest leaves a band partly filled, which at this coverage costs an energy that a lone atom wouldn't pay.", "r²SCAN+rVV10": 1.51, "HSE06+rVV10": 1.34, "rev-vdW-DF2": 1.17, "RPBE": 1.2}, {"member": "Ti", "note": "A trap lies on the path, out of which the atom has to climb about 1.9 eV in r²SCAN+rVV10, more than the barrier from above. On the way from below the atom meets a trap, out of which it has to climb about 2.1 eV in r²SCAN+rVV10, more than the barrier from that side. The finer k-mesh moved r²SCAN+rVV10's barrier from 1.01 to 1.22 eV, so it probably depends on the cell's size too. On that mesh the guest leaves a band partly filled, which at this coverage costs an energy that a lone atom wouldn't pay.", "r²SCAN+rVV10": 1.22, "HSE06+rVV10": 1.21, "rev-vdW-DF2": 0.76, "RPBE": 0.76}, {"member": "V", "note": "In r²SCAN+rVV10 the cell's moment is 1 μB at the upper landing and 3 at the top, so the barrier assumes that the spin changes freely on the way.", "r²SCAN+rVV10": 1.88, "HSE06+rVV10": 1.77, "rev-vdW-DF2": 1.38, "RPBE": 1.53}, {"member": "Cr", "note": "A trap lies on the path, out of which the atom has to climb about 2.0 eV in r²SCAN+rVV10, more than the barrier from above. In r²SCAN+rVV10 the cell's moment is 4 μB at the upper landing and 2 at the top, so the barrier assumes that the spin changes freely on the way.", "r²SCAN+rVV10": 1.76, "HSE06+rVV10": 1.83, "rev-vdW-DF2": 1.34, "RPBE": 1.4}, {"member": "Mn", "r²SCAN+rVV10": 1.86, "HSE06+rVV10": 1.94, "rev-vdW-DF2": 1.45, "RPBE": 1.56}, {"member": "Fe", "r²SCAN+rVV10": 1.35, "HSE06+rVV10": 1.62, "rev-vdW-DF2": 1.15, "RPBE": 1.31}, {"member": "Co", "note": "In r²SCAN+rVV10 the cell's moment is 3 μB at the upper landing and 1 at the top, so the barrier assumes that the spin changes freely on the way.", "r²SCAN+rVV10": 1.35, "HSE06+rVV10": 1.51, "rev-vdW-DF2": 0.95, "RPBE": 1.22}, {"member": "Ni", "r²SCAN+rVV10": 1.48, "HSE06+rVV10": 1.39, "rev-vdW-DF2": 1.27, "RPBE": 1.51}, {"member": "Cu", "r²SCAN+rVV10": 1.37, "HSE06+rVV10": 1.5, "rev-vdW-DF2": 1.34, "RPBE": 1.55}, {"member": "Zn", "note": "In r²SCAN+rVV10 the cell's moment is 2 μB at the upper landing and 0 at the top, so the barrier assumes that the spin changes freely on the way.", "r²SCAN+rVV10": 1.64, "HSE06+rVV10": 1.86, "rev-vdW-DF2": 1.85, "RPBE": 2.05}, {"member": "Ga", "r²SCAN+rVV10": 2.2, "HSE06+rVV10": 2.22, "rev-vdW-DF2": 2.33, "RPBE": 2.28}, {"member": "Sr", "note": "In r²SCAN+rVV10 the cell's moment is 2 μB at the upper landing and 0 at the top, so the barrier assumes that the spin changes freely on the way.", "r²SCAN+rVV10": 3.64, "HSE06+rVV10": 3.44, "rev-vdW-DF2": 3.21, "RPBE": 3.27}, {"member": "Zr", "note": "A trap lies on the path, out of which the atom has to climb about 2.3 eV in r²SCAN+rVV10, more than the barrier from above.", "r²SCAN+rVV10": 1.32, "HSE06+rVV10": 1.34, "rev-vdW-DF2": 1.08, "RPBE": 1.0}, {"member": "Nb", "r²SCAN+rVV10": 1.52, "HSE06+rVV10": 1.47, "rev-vdW-DF2": 1.17, "RPBE": 1.13}, {"member": "Mo", "note": "In r²SCAN+rVV10 the cell's moment is 0 μB at the upper landing and 2 at the top, so the barrier assumes that the spin changes freely on the way. The top is a crossing of two electronic states, and not a smooth saddle. Other functionals would put that crossing elsewhere, so their single points there are probably too low.", "r²SCAN+rVV10": 1.88, "HSE06+rVV10": 1.97, "rev-vdW-DF2": 1.6, "RPBE": 1.61}, {"member": "Rh", "r²SCAN+rVV10": 1.08, "HSE06+rVV10": 0.98, "rev-vdW-DF2": 1.01, "RPBE": 1.21}, {"member": "Pd", "r²SCAN+rVV10": 2.09, "HSE06+rVV10": 1.99, "rev-vdW-DF2": 1.84, "RPBE": 1.96}, {"member": "Ag", "r²SCAN+rVV10": 2.87, "HSE06+rVV10": 2.94, "rev-vdW-DF2": 2.75, "RPBE": 2.97}, {"member": "Cd", "note": "In r²SCAN+rVV10 the cell's moment is 2 μB at the upper landing and 0 at the top, so the barrier assumes that the spin changes freely on the way.", "r²SCAN+rVV10": 3.17, "HSE06+rVV10": 3.13, "rev-vdW-DF2": 3.15, "RPBE": 3.34}, {"member": "In", "note": "The program couldn't confirm that the top is a first-order saddle.", "r²SCAN+rVV10": 3.38, "HSE06+rVV10": 3.31, "rev-vdW-DF2": 3.29, "RPBE": 3.41}, {"member": "Sn", "note": "In r²SCAN+rVV10 the cell's moment is 2 μB at the upper landing and 0 at the top, so the barrier assumes that the spin changes freely on the way.", "r²SCAN+rVV10": 3.48, "HSE06+rVV10": 3.28, "rev-vdW-DF2": 3.19, "RPBE": 3.24}, {"member": "Sb", "note": "The finer k-mesh moved r²SCAN+rVV10's binding energy from 2.45 to 2.94 eV, so it probably depends on the cell's size too. The finer k-mesh moved r²SCAN+rVV10's barrier from 3.25 to 3.86 eV, so it probably depends on the cell's size too.", "r²SCAN+rVV10": 3.86, "HSE06+rVV10": 3.73, "rev-vdW-DF2": 3.35, "RPBE": 3.25}, {"member": "Cs", "r²SCAN+rVV10": 5.41, "HSE06+rVV10": 4.99, "rev-vdW-DF2": 4.97, "RPBE": 5.19}, {"member": "Hf", "note": "A trap lies on the path, out of which the atom has to climb about 1.2 eV in r²SCAN+rVV10, more than the barrier from above. In r²SCAN+rVV10 the cell's moment is 0 μB at the upper landing and 2 at the top, so the barrier assumes that the spin changes freely on the way. The finer k-mesh moved r²SCAN+rVV10's barrier from 0.97 to 1.30 eV, so it probably depends on the cell's size too.", "r²SCAN+rVV10": 1.3, "HSE06+rVV10": 1.35, "rev-vdW-DF2": 1.11, "RPBE": 1.06}, {"member": "Ta", "note": "A trap lies on the path, out of which the atom has to climb about 1.3 eV in r²SCAN+rVV10, more than the barrier from above. The finer k-mesh moved r²SCAN+rVV10's barrier from 1.10 to 1.45 eV, so it probably depends on the cell's size too.", "r²SCAN+rVV10": 1.45, "HSE06+rVV10": 1.54, "rev-vdW-DF2": 1.13, "RPBE": 1.08}, {"member": "Re", "note": "A trap lies on the path, out of which the atom has to climb about 1.9 eV in r²SCAN+rVV10, more than the barrier from above.", "r²SCAN+rVV10": 1.3, "HSE06+rVV10": 1.28, "rev-vdW-DF2": 1.15, "RPBE": 1.3}, {"member": "Ir", "r²SCAN+rVV10": 1.45, "HSE06+rVV10": 1.36, "rev-vdW-DF2": 1.35, "RPBE": 1.55}, {"member": "Pt", "r²SCAN+rVV10": 2.57, "HSE06+rVV10": 2.5, "rev-vdW-DF2": 2.43, "RPBE": 2.6}, {"member": "Au", "r²SCAN+rVV10": 2.78, "HSE06+rVV10": 2.71, "rev-vdW-DF2": 2.72, "RPBE": 2.91}, {"member": "Pb", "r²SCAN+rVV10": 3.8, "HSE06+rVV10": 3.57, "rev-vdW-DF2": 3.58, "RPBE": 3.57}, {"member": "Bi", "note": "The finer k-mesh moved r²SCAN+rVV10's binding energy from 2.13 to 2.60 eV, so it probably depends on the cell's size too. The finer k-mesh moved r²SCAN+rVV10's barrier from 3.36 to 3.93 eV, so it probably depends on the cell's size too.", "r²SCAN+rVV10": 3.93, "HSE06+rVV10": 3.77, "rev-vdW-DF2": 3.47, "RPBE": 3.37}], "agreement": {"margin": 0.1, "all methods": {"on_each_member's_sign": {"agree": 36, "disagree": 0}, "on_each_pair's_order": {"agree": 501, "disagree": 41, "too_close_to_tell": 88}}, "HSE06+rVV10 against r²SCAN+rVV10": {"on_each_member's_sign": {"agree": 36, "disagree": 0}, "on_each_pair's_order": {"agree": 549, "disagree": 7, "too_close_to_tell": 74}, "mean_difference": -0.0517, "mean_absolute_difference_as_percent_of_the_mean_size": 5.3, "mean_absolute_difference_in_changes_between_members_as_percent_of_their_mean_size": 13.9}, "rev-vdW-DF2 against r²SCAN+rVV10": {"on_each_member's_sign": {"agree": 36, "disagree": 0}, "on_each_pair's_order": {"agree": 539, "disagree": 9, "too_close_to_tell": 82}, "mean_difference": -0.236, "mean_absolute_difference_as_percent_of_the_mean_size": 11.1, "mean_absolute_difference_in_changes_between_members_as_percent_of_their_mean_size": 16.8}, "RPBE against r²SCAN+rVV10": {"on_each_member's_sign": {"agree": 36, "disagree": 0}, "on_each_pair's_order": {"agree": 520, "disagree": 21, "too_close_to_tell": 89}, "mean_difference": -0.15, "mean_absolute_difference_as_percent_of_the_mean_size": 9.8, "mean_absolute_difference_in_changes_between_members_as_percent_of_their_mean_size": 22.7}}}, {"quantity": "the atom's binding energy in the deepest minimum that was found at the opening with the sheet's atoms in their places, from the free atom (positive where it binds), in eV", "methods_and_checks": ["Plane-wave PAW DFT in our DFT code, on a neutral, free-standing sheet. r²SCAN+rVV10 (in TaS₂ and NbS₂, rev-vdW-DF2) relaxed the minima and paths, which the learned potential PET-MAD-S 1.6 proposed, and the other functionals are single points at its structures. The barriers are unchecked, as we found no measured one for a metal's passage through a known opening. Against related measurements, mostly on supported sheets or bulk crystals, r²SCAN+rVV10 missed two of our marks. Taking a top under the free atom's energy plus 0.3 eV as passable, it gave 4 of 5 reported outcomes (3 of them inferred with DFT's help), but not the only one that was blocked, Au at bilayer silica. For K on graphene it gave a binding 46% (0.46 eV) stronger, and a height just over 7% lower, than those on graphite, against marks of 25% and 7%. It met our marks on 6 bond lengths in graphene's holes (1.2% off on average; 4 are EXAFS fits of N-doped carbon powders) and on adatoms' sites and magnetism (5 of 6 right, but not Co's site). The search can miss a lower path or minimum. A second one, with other random starts and twice the effort, moved 5 of 58 random cases' barriers by over 0.1 eV: one down by 0.4 eV (53%), and four up by 8 to 14%. Another learned potential led DFT to a barrier over 0.1 eV lower in 2 of 27 (by 4 to 5%), and to such a deeper minimum in 1 of 28 (by 7% of its binding). Cells about twice as large moved 10 barriers by 0.05 eV on average (1.5% of their mean, but 45% of the smallest), and their binding energies by up to 7%, though the cases that depend most on the k-mesh weren't among them. In 4 cases VASP, on the same structures, differed by up to 0.02 eV in the barrier (at most 8%) and up to 0.13 eV in the binding energy (29% of that one)."], "members": [{"member": "Li", "r²SCAN+rVV10": 2.99, "HSE06+rVV10": 2.88, "rev-vdW-DF2": 2.95, "RPBE": 2.75}, {"member": "Na", "note": "In r²SCAN+rVV10 a minimum away from the opening lies 0.09 eV deeper.", "r²SCAN+rVV10": 2.43, "HSE06+rVV10": 2.27, "rev-vdW-DF2": 2.26, "RPBE": 2.06}, {"member": "Mg", "note": "In r²SCAN+rVV10 a minimum away from the opening lies 0.15 eV deeper.", "r²SCAN+rVV10": 1.81, "HSE06+rVV10": 1.72, "rev-vdW-DF2": 1.45, "RPBE": 1.15}, {"member": "Al", "r²SCAN+rVV10": 2.83, "HSE06+rVV10": 2.79, "rev-vdW-DF2": 2.65, "RPBE": 2.23}, {"member": "K", "r²SCAN+rVV10": 2.86, "HSE06+rVV10": 2.69, "rev-vdW-DF2": 2.68, "RPBE": 2.41}, {"member": "Sc", "note": "The finer k-mesh moved r²SCAN+rVV10's barrier from 1.24 to 1.51 eV, so it probably depends on the cell's size too. On that mesh the guest leaves a band partly filled, which at this coverage costs an energy that a lone atom wouldn't pay.", "r²SCAN+rVV10": 4.94, "HSE06+rVV10": 4.65, "rev-vdW-DF2": 4.98, "RPBE": 4.45}, {"member": "Ti", "note": "In r²SCAN+rVV10 a minimum with an atom of the sheet out of its place lies 0.25 eV deeper. In r²SCAN+rVV10 a minimum away from the opening lies 0.25 eV deeper. The finer k-mesh moved r²SCAN+rVV10's barrier from 1.01 to 1.22 eV, so it probably depends on the cell's size too. On that mesh the guest leaves a band partly filled, which at this coverage costs an energy that a lone atom wouldn't pay.", "r²SCAN+rVV10": 4.77, "HSE06+rVV10": 4.55, "rev-vdW-DF2": 5.27, "RPBE": 4.63}, {"member": "V", "r²SCAN+rVV10": 3.97, "HSE06+rVV10": 3.55, "rev-vdW-DF2": 4.55, "RPBE": 3.84}, {"member": "Cr", "r²SCAN+rVV10": 2.8, "HSE06+rVV10": 2.51, "rev-vdW-DF2": 3.09, "RPBE": 2.48}, {"member": "Mn", "note": "In r²SCAN+rVV10 a minimum away from the opening lies 0.12 eV deeper.", "r²SCAN+rVV10": 3.03, "HSE06+rVV10": 2.43, "rev-vdW-DF2": 3.26, "RPBE": 2.69}, {"member": "Fe", "r²SCAN+rVV10": 4.09, "HSE06+rVV10": 3.11, "rev-vdW-DF2": 4.27, "RPBE": 3.59}, {"member": "Co", "r²SCAN+rVV10": 4.48, "HSE06+rVV10": 3.32, "rev-vdW-DF2": 5.0, "RPBE": 4.11}, {"member": "Ni", "r²SCAN+rVV10": 4.78, "HSE06+rVV10": 3.85, "rev-vdW-DF2": 4.91, "RPBE": 4.15}, {"member": "Cu", "r²SCAN+rVV10": 3.31, "HSE06+rVV10": 2.97, "rev-vdW-DF2": 2.97, "RPBE": 2.35}, {"member": "Zn", "r²SCAN+rVV10": 1.08, "HSE06+rVV10": 1.08, "rev-vdW-DF2": 0.87, "RPBE": 0.39}, {"member": "Ga", "note": "In r²SCAN+rVV10 a minimum away from the opening lies 0.1 eV deeper.", "r²SCAN+rVV10": 2.41, "HSE06+rVV10": 2.41, "rev-vdW-DF2": 2.33, "RPBE": 1.79}, {"member": "Sr", "r²SCAN+rVV10": 3.82, "HSE06+rVV10": 3.48, "rev-vdW-DF2": 3.45, "RPBE": 3.03}, {"member": "Zr", "r²SCAN+rVV10": 5.95, "HSE06+rVV10": 6.37, "rev-vdW-DF2": 6.44, "RPBE": 5.72}, {"member": "Nb", "r²SCAN+rVV10": 5.41, "HSE06+rVV10": 5.58, "rev-vdW-DF2": 5.99, "RPBE": 5.09}, {"member": "Mo", "note": "The top is a crossing of two electronic states, and not a smooth saddle. Other functionals would put that crossing elsewhere, so their single points there are probably too low.", "r²SCAN+rVV10": 3.98, "HSE06+rVV10": 4.15, "rev-vdW-DF2": 4.66, "RPBE": 3.66}, {"member": "Rh", "r²SCAN+rVV10": 5.65, "HSE06+rVV10": 5.4, "rev-vdW-DF2": 5.91, "RPBE": 4.86}, {"member": "Pd", "r²SCAN+rVV10": 4.75, "HSE06+rVV10": 4.28, "rev-vdW-DF2": 4.24, "RPBE": 3.27}, {"member": "Ag", "r²SCAN+rVV10": 2.92, "HSE06+rVV10": 2.8, "rev-vdW-DF2": 2.6, "RPBE": 1.81}, {"member": "Cd", "r²SCAN+rVV10": 1.17, "HSE06+rVV10": 1.17, "rev-vdW-DF2": 0.9, "RPBE": 0.32}, {"member": "In", "note": "In r²SCAN+rVV10 a minimum away from the opening lies 0.07 eV deeper. The program couldn't confirm that the top is a first-order saddle.", "r²SCAN+rVV10": 2.35, "HSE06+rVV10": 2.38, "rev-vdW-DF2": 2.28, "RPBE": 1.68}, {"member": "Sn", "r²SCAN+rVV10": 3.03, "HSE06+rVV10": 3.09, "rev-vdW-DF2": 3.05, "RPBE": 2.38}, {"member": "Sb", "note": "The finer k-mesh moved r²SCAN+rVV10's binding energy from 2.45 to 2.94 eV, so it probably depends on the cell's size too. The finer k-mesh moved r²SCAN+rVV10's barrier from 3.25 to 3.86 eV, so it probably depends on the cell's size too.", "r²SCAN+rVV10": 2.94, "HSE06+rVV10": 3.23, "rev-vdW-DF2": 2.81, "RPBE": 1.88}, {"member": "Cs", "note": "In r²SCAN+rVV10 a minimum away from the opening lies 0.07 eV deeper.", "r²SCAN+rVV10": 3.01, "HSE06+rVV10": 2.88, "rev-vdW-DF2": 2.83, "RPBE": 2.48}, {"member": "Hf", "note": "In r²SCAN+rVV10 a minimum with an atom of the sheet out of its place lies 0.71 eV deeper. In r²SCAN+rVV10 a minimum away from the opening lies 0.4 eV deeper. The finer k-mesh moved r²SCAN+rVV10's barrier from 0.97 to 1.30 eV, so it probably depends on the cell's size too.", "r²SCAN+rVV10": 5.82, "HSE06+rVV10": 5.91, "rev-vdW-DF2": 5.71, "RPBE": 5.03}, {"member": "Ta", "note": "In r²SCAN+rVV10 a minimum with an atom of the sheet out of its place lies 0.06 eV deeper. The finer k-mesh moved r²SCAN+rVV10's barrier from 1.10 to 1.45 eV, so it probably depends on the cell's size too.", "r²SCAN+rVV10": 6.3, "HSE06+rVV10": 6.34, "rev-vdW-DF2": 6.36, "RPBE": 5.57}, {"member": "Re", "r²SCAN+rVV10": 5.21, "HSE06+rVV10": 5.04, "rev-vdW-DF2": 5.29, "RPBE": 4.37}, {"member": "Ir", "r²SCAN+rVV10": 6.63, "HSE06+rVV10": 6.63, "rev-vdW-DF2": 6.76, "RPBE": 5.66}, {"member": "Pt", "r²SCAN+rVV10": 6.97, "HSE06+rVV10": 6.68, "rev-vdW-DF2": 6.63, "RPBE": 5.5}, {"member": "Au", "r²SCAN+rVV10": 4.35, "HSE06+rVV10": 4.11, "rev-vdW-DF2": 3.93, "RPBE": 2.97}, {"member": "Pb", "r²SCAN+rVV10": 2.95, "HSE06+rVV10": 3.05, "rev-vdW-DF2": 3.01, "RPBE": 2.32}, {"member": "Bi", "note": "The finer k-mesh moved r²SCAN+rVV10's binding energy from 2.13 to 2.60 eV, so it probably depends on the cell's size too. The finer k-mesh moved r²SCAN+rVV10's barrier from 3.36 to 3.93 eV, so it probably depends on the cell's size too.", "r²SCAN+rVV10": 2.6, "HSE06+rVV10": 2.96, "rev-vdW-DF2": 2.63, "RPBE": 1.68}], "agreement": {"margin": 0.1, "all methods": {"on_each_member's_sign": {"agree": 36, "disagree": 0}, "on_each_pair's_order": {"agree": 516, "disagree": 69, "too_close_to_tell": 45}}, "HSE06+rVV10 against r²SCAN+rVV10": {"on_each_member's_sign": {"agree": 36, "disagree": 0}, "on_each_pair's_order": {"agree": 554, "disagree": 21, "too_close_to_tell": 55}, "mean_difference": -0.169, "mean_absolute_difference_as_percent_of_the_mean_size": 6.9, "mean_absolute_difference_in_changes_between_members_as_percent_of_their_mean_size": 21.5}, "rev-vdW-DF2 against r²SCAN+rVV10": {"on_each_member's_sign": {"agree": 36, "disagree": 0}, "on_each_pair's_order": {"agree": 563, "disagree": 18, "too_close_to_tell": 49}, "mean_difference": 0.0161, "mean_absolute_difference_as_percent_of_the_mean_size": 6.6, "mean_absolute_difference_in_changes_between_members_as_percent_of_their_mean_size": 21.0}, "RPBE against r²SCAN+rVV10": {"on_each_member's_sign": {"agree": 36, "disagree": 0}, "on_each_pair's_order": {"agree": 551, "disagree": 26, "too_close_to_tell": 53}, "mean_difference": -0.668, "mean_absolute_difference_as_percent_of_the_mean_size": 17.4, "mean_absolute_difference_in_changes_between_members_as_percent_of_their_mean_size": 22.8}}}]}